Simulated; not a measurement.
{"formula": "ZrSnS3", "space_group": "Pnma", "property": "point defect", "of": {"defect": "S on Sn's site"}, "method": {"name": "HSE06 supercell at one k-point, with the atoms held where r²SCAN+rVV10 left them after a search in PBEsol, and corrected for its size", "program": "VASP 6.6.1, with our DFT code for the band gap and the permittivities, and pydefect 0.10.1 for the correction"}, "notes": ["Charges from +2 to 0 were calculated, in a supercell of 60 atoms whose images lie 10.0 Å apart. There, at one mean-value k-point, away from Γ, VASP relaxed twelve defect structures with PBEsol, and then, with r²SCAN+rVV10, the best at each charge that the defect held. A relaxation stops, often at its first step in the second functional, once it is predicted to gain under 4 meV more in the first or 8 meV in the second, and that gain is counted. One that runs out of steps may have up to 50 meV left. The size correction (after Kumagai and Oba) uses a static permittivity of 16 to 31 by axis.", "VASP then ran HSE06 on three of the defect's structures and on the perfect cell, with the atoms held. Those are the states that were stable in r²SCAN or might become so, and the hybrid hasn't tested any other charge. The valence-band top is the perfect cell's highest level, moved by r²SCAN's step from its k-point to the true top, and the gap of 1.5 eV is HSE06's by our DFT code. These values leave out spin–orbit coupling, which hardly changes the ground state's gap.", "Only the nearest neighbours are listed, so longer bonds may be left out.", "The remaining notes are on the crystal's structure and ground state.", "The gap in r²SCAN+rVV10 is typically 20 to 30% too narrow, by our tests."], "caution": "Some of these results are doubtful; see the notes after them.", "structure": {"cell": {"a": 9.303, "b": 3.728, "c": 13.83}, "sites": [["Zr", "4c", 0.1622, 0.25, 0.0484], ["Sn", "4c", 0.0445, 0.25, 0.6715], ["S", "4c", 0.0113, 0.25, 0.8921], ["S", "4c", 0.1702, 0.25, 0.4928], ["S", "4c", 0.2719, 0.25, 0.2167]], "relaxed_in": "r²SCAN+rVV10", "starting_structure": "a measured one from the Crystallography Open Database"}, "values": {"host_band_gap_eV": 1.52, "stable_charges": [2, 0], "further_charges_may_be_stable": true, "transition_levels": [{"charges": "+2/0", "above_valence_band_eV": 0.42, "below_conduction_band_eV": 1.11}]}, "ground_state": {"method": "r²SCAN+rVV10", "program": "our DFT code", "energy_above_hull_meV_per_atom": 0, "magnetic_order": "none"}, "notes_on_the_results": {"notes": ["As the Fermi level rises through the gap, the defect's charge goes from +2 to 0. (+2/0) lies 0.42 eV above the valence-band top and 1.11 eV below the conduction-band bottom. It takes more than one electron at once (negative U), and there the charge +1 lies 0.22 eV higher. No negative state was found to be stable in the gap.", "Counting from the valence-band top, the study from r²SCAN+rVV10's energies, in the same gap, has (+2/0) at 0.34 eV.", "At a charge of +2, it has 2 S at 2.08 Å, where Sn had 4 S at 2.60 to 3.07 Å (of which 2 S are now 3.45 to 3.87 Å away), and lies 1.0 Å off the site, and one S atom has moved 1.3 Å away from the defect's site. At a charge of 0, it has 3 S at 2.09 to 3.09 Å, where Sn had 4 S at 2.60 to 3.07 Å (of which 1 S is now 3.29 Å away).", "No run was made at a negative charge, since the search stops where PBEsol shows no level of the defect's own for more electrons, so such a state isn't ruled out."], "on_the_method": {"known_error": "This sort of defect wasn't checked systematically, but donors' levels deeper than 0.1 eV were 0.3 eV from measured ones on average, and anion vacancies' 0.5 eV."}}, "run_times": {"this_property": ["Our DFT code, r²SCAN single point, 2 runs (20 atoms): 8 s (20 k-points) and 48 s (84 k-points) on 4 vCPUs.", "Our DFT code, r²SCAN single point with band energies (20 atoms, 20 k-points, bands at 93 k-points): 15 s on 16 vCPUs (AMD EPYC).", "Our DFT code, r²SCAN single point with band energies (20 atoms, 20 k-points, bands at 14 k-points): 28 s on 4 vCPUs (Intel Xeon).", "Our DFT code, HSE06 single point with band energies (20 atoms, 32 k-points, bands at 3 k-points): 2.9 min on 32 vCPUs (AMD EPYC).", "Our DFT code, r²SCAN single point with band energies (20 atoms, 48 k-points, bands at 4 k-points): 16 s on 4 vCPUs (AMD EPYC).", "Our DFT code, r²SCAN DFPT Γ-point phonons, permittivity and Born charges with their ground state (20 atoms, 60 k-points, further k-points of its own for the field's response): 2.4 min on 16 vCPUs (AMD EPYC).", "pydefect, finite-size charge corrections, 11 runs: 2 to 3 s each on 4 vCPUs (AMD EPYC), summing to 25 s.", "Its runs, timed or not, include those on the perfect crystal, and the semilocal search for the defect's structures."]}}